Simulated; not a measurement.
{"formula": "USi2", "space_group": "P6/mmm", "property": "altermagnetism and spin splitting", "method": {"name": "r²SCAN", "program": "dft", "known_error": "Its classing of a given order agreed with a second analysis for all 137 antiferromagnets in our tests, so it is as sure as the calculated order and structure."}, "notes": ["The values leave out spin–orbit coupling.", "The remaining notes are on the crystal's structure and ground state.", "A partly filled 5f shell has several states in r²SCAN, and a calculation can end in one that is up to 0.1 eV per atom above the lowest, with another gap and another ranking of the magnetic orders. In our tests, r²SCAN's volumes for metals with moments on uranium ran from 4% too small to 7% too large.", "The moments on uranium are the spins alone, without the orbital moment, which opposes the spin and is usually as large or larger. The real moments on uranium, and their order, may be quite different, and in many such metals they vanish.", "DFT can miss strong correlation in the 5f bands of uranium, so the real states at the Fermi level may be quite different.", "r²SCAN can give a metal moments that are too large, or that the real one lacks, and can choose the wrong order."], "caution": "The crystal's structure or ground state is in some doubt; see the notes after the results.", "structure": {"cell": {"a": 4.017, "c": 3.986}, "sites": [["U", "1a", 0, 0, 0], ["Si", "2d", "1/3", "2/3", 0.5]], "relaxed_in": "r²SCAN", "starting_structure": "a measured one from the Crystallography Open Database"}, "values": {"is_altermagnet": false, "largest_spin_moment_within_a_sphere_μB": 2.14}, "ground_state": {"method": "r²SCAN", "program": "dft", "energy_above_hull_meV_per_atom": 0, "magnetic_order": "antiferromagnetic"}, "notes_on_the_results": {"notes": ["In the calculated order, spins are opposed in all of the U–U pairs at 3.99 Å and in 2/3 at 4.02 Å. The real crystal's pattern can be another.", "It isn't an altermagnet, since a translation takes one spin's atoms to the other's, which makes the two spins' bands the same at every k-point. None of the orders that were searched is one.", "The remaining notes are on the crystal's structure and ground state.", "In its magnetic order, a distortion strains the crystal by up to 0.4%, which is averaged out in the structure that is given."]}}